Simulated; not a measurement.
{"formula": "Sc2NiAg", "space_group": "P4/mmm", "property": "Bader charges", "method": {"name": "r²SCAN, with Bader's analysis of the density", "program": "our DFT code", "known_error": "In our tests on over 100 crystals, our DFT code's and VASP's mean charges of an element differed by 0.01 e in the median, and by about 0.3 e at most, in perchlorates, where our DFT code's match a calculation with all the electrons."}, "notes": ["A Bader charge is not an oxidation state: in a salt it's usually smaller, and in an alloy it also counts how the atoms share the space.", "Our own script averages the atoms' charges, and gives any maximum of the density on a bond between two like atoms of a non-metal or metalloid to those atoms.", "Electrons between the atoms, as in an electride, count as an atom's unless the density has a maximum there."], "structure": {"cell": {"a": 3.207, "c": 6.895}, "sites": [["Sc", "2g", 0, 0, 0.2221], ["Ni", "1c", 0.5, 0.5, 0], ["Ag", "1d", 0.5, 0.5, 0.5]], "relaxed_in": "r²SCAN", "starting_structure": "a calculated one from the Alexandria database"}, "values": {"mean_charges_e": {"Sc": 1.5, "Ni": -1.7, "Ag": -1.29}, "mean_basin_volumes_Å3": {"Sc": 11.5, "Ni": 22.0, "Ag": 25.8}}, "ground_state": {"method": "r²SCAN", "program": "our DFT code", "energy_above_hull_meV_per_atom": 2, "magnetic_order": "none"}, "run_times": {"this_property": ["Our DFT code, r²SCAN single point with Bader charges (4 atoms, 2,904 k-points): 19 s on 4 vCPUs (AMD EPYC)."]}}